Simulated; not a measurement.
{"formula": "Ti2V(PO4)3", "space_group": "R-3c", "property": "band gap and magnetic moments under pressure", "method": {"name": "r²SCAN+U (U = 1.4 eV on Ti and 1 eV on V), from cells of slightly less and more volume with the shape and atoms relaxed, at 0 K", "program": "dft", "known_error": "In our tests of r²SCAN on nine mostly stiff crystals without moments, the gap's dE/d ln V was on average 1.0 eV from the measured one and its dE/dP 7 meV per GPa, though a soft crystal's error per GPa can be many times that, and those tests say nothing of a magnet's slopes."}, "notes": ["The remaining notes are on the crystal's structure and ground state.", "In our tests on oxides, the gap in r²SCAN with a U missed measured ones by 0.5 eV on average, and was about as often too wide as too narrow.", "r²SCAN+U can choose the wrong magnetic order, or give one to a crystal that really has none."], "caution": "Some of these results are doubtful; see the notes after them.", "values": {"gap_slope_with_pressure_meV_per_GPa": -3.2, "gap_slope_with_log_volume_eV": 0.46, "least_direct_gap_slope_with_log_volume_eV": 0.51, "log_moment_slope_with_log_volume": 0.38, "hydrostatic_bulk_modulus_GPa": 143}, "structure": {"cell": {"a": 8.616, "c": 20.692}, "sites": [["Ti", "12c", 0, 0, 0.1436], ["V", "6b", 0, 0, 0], ["P", "18e", 0.2939, 0, 0.25], ["O", "36f", 0.0062, 0.1964, 0.3105], ["O", "36f", 0.0185, 0.1847, 0.9235]], "relaxed_in": "r²SCAN+U (U = 1.4 eV on Ti and 1 eV on V)", "starting_structure": "a calculated one from the Materials Project"}, "ground_state": {"method": "r²SCAN+U", "program": "dft", "energy_above_hull_meV_per_atom": 15, "band_gap_eV": 0.22, "magnetic_order": "ferrimagnetic", "kind_of_order_is_decided_in_this_method": false}, "notes_on_the_results": {"notes": ["With 1% less and more volume (steps of 0.01 in ln V), and the shape and atoms relaxed, in the same magnetic order, the pressure changes by +1.47 and −1.40 GPa, which is a bulk modulus of 143 GPa. Each 1% of volume changes a by 0.28% and c by 0.45%.", "The r²SCAN+U gap changes by −5 meV when squeezed and by +4 meV when stretched, so dE/d ln V is 0.46 eV and dE/dP is −3.2 meV per GPa.", "The least direct gap changes by −5 meV when squeezed and by +5 meV when stretched, so its dE/d ln V is 0.51 eV and its dE/dP is −3.6 meV per GPa.", "The integral of the spin density's size, which is 0.23 μB per atom, changes by −0.38% when squeezed and by +0.38% when stretched, so d ln m/d ln V is 0.38. The net moment doesn't change.", "A slope of under 1 eV in the volume is within the method's error, so even its sign is unsure.", "The remaining notes are on the crystal's structure and ground state.", "The magnetic order is undecided, since the lowest states are too close to rank with confidence."]}, "run_times": {"this_property": ["r²SCAN+U relaxation in a fixed cell, 5 runs (36 atoms, 108 k-points, spin-polarised): from 32 s (1 step) to 70 s (6 steps) on 16 vCPUs (AMD EPYC), summing to 4.5 min.", "r²SCAN+U single point with band energies, 3 runs (36 atoms, 108 k-points, spin-polarised): from 43 s (bands at 54 k-points) to 98 s (bands at 64 k-points) on 16 vCPUs, summing to 3.3 min.", "Together these used 2.1 vCPU-hours."]}}